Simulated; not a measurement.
{"formula": "Sc5S7", "space_group": "C2/m", "property": "plasma frequency and Fermi velocity", "method": {"name": "r²SCAN", "program": "The DFT code and BoltzTraP2 26.3.1", "known_error": "In our tests on 28 metals, its plasma frequencies missed the measured ones by 13% in the median and were mostly too high, most of all in the magnets Fe and FeSn, at 1.7 and 2.6 times the measured."}, "notes": ["BoltzTraP2 interpolated the bands from 659 irreducible k-points. The sums over the Fermi surface are at 300 K, without spin–orbit coupling. The plasma frequency is Drude's, unscreened. All electrons are taken to have one mean free path λ, which isn't calculated. Correlations that make electrons heavier are left out."], "structure": {"cell": {"a": 12.052, "b": 3.58, "c": 11.069, "beta": 104.26}, "sites": [["Sc", "2a", 0, 0, 0], ["Sc", "4i", 0.1123, 0, 0.4224], ["Sc", "4i", 0.3003, 0, 0.1852], ["S", "2d", 0, 0.5, 0.5], ["S", "4i", 0.0401, 0, 0.7857], ["S", "4i", 0.2592, 0, 0.6453], ["S", "4i", 0.3419, 0, 0.9489]], "relaxed_in": "r²SCAN", "starting_structure": "a calculated one, made by putting other elements into a structure from the Materials Project or the Crystallography Open Database and relaxing it with the learned potential PET-OMat"}, "values": {"plasma_frequency_eV": 2.05, "rms_fermi_velocity_1e5_m_per_s": 4.46, "resistivity_times_mean_free_path_1e-16_ohm_m2": 55.7, "lowest_plasma_frequency_eV": 0.87, "highest_plasma_frequency_eV": 3.15, "resistivity_times_mean_free_path_along_best_axis_1e-16_ohm_m2": 24.3, "resistivity_times_mean_free_path_along_worst_axis_1e-16_ohm_m2": 257}, "ground_state": {"method": "r²SCAN", "program": "dft", "energy_above_hull_meV_per_atom": 51, "magnetic_order": "none"}, "notes_on_the_results": {"notes": ["The plasma frequency is 3.15 eV along b, 1.40 at 8° from a and 0.87 at 8° from the normal to the ab plane, with a root mean square of 2.05.", "The resistivity times λ is 24.3 × 10⁻¹⁶ Ω m² along b, 113 at 7° from a and 257 at 7° from the normal to the ab plane, with a harmonic mean of 55.7."]}, "run_times": {"this_property": ["r²SCAN single point with band energies, 5 runs (12 atoms, 225 k-points): from 11 s (bands at 111 k-points) to 21 s (bands at 659 k-points) on 16 vCPUs (AMD EPYC), summing to 83 s.", "BoltzTraP2, band interpolation and Boltzmann transport, 3 runs (12 atoms, 3 bands): from 3 s (111 irreducible k-points) to 4 s (659 irreducible k-points) on 4 vCPUs (Intel Xeon), summing to 10 s.", "Together these used 23 vCPU-minutes."]}}